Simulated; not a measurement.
{"material": "amorphous C₇₈H₂₂ at 2.063 g/cm³", "nominal_atomic_percent": {"C": 78.0, "H": 22.0}, "how_its_cells_were_made": "Learned potentials (NEPs) cooled 6 melts of about 118 atoms (starting temperature 4000 K) at 35 to 140 K/ps, at the stated density. Of several coolings of each, the amorphous one of lowest energy was annealed by the learned potential PET-MAD. The amorphous ones were 4 from NEP89. VASP, in r²SCAN+rVV10 without spin, then relaxed each glass's atoms at 0 K. Springs hindered gas molecules from forming while it was hot. The density is an input. So fast a quench leaves far more dangling bonds than a real film has, and the composition may really crystallise or unmix.", "cell": "Number 2 of 4. One cell's values scatter about the glass's.", "atoms_in_the_cell": {"C": 92, "H": 26}, "structure": {"method": "A learned potential's quench, last relaxed in r²SCAN+rVV10 by our DFT code.", "cubic_cell_side_angstrom": 9.692, "positions_angstrom": {"C": [[2.63, 4.74, 1.14], [3.72, 8.52, 9.56], [3.07, 5.91, 0.54], [2.67, 8.35, 0.7], [2.32, 7.02, 1.04], [2.03, 2.98, 7.35], [0.17, 9.07, 3.0], [3.12, 5.39, 4.01], [8.85, 6.41, 0.72], [1.51, 5.07, 2.07], [4.95, 2.0, 0.19], [0.61, 9.46, 4.28], [8.35, 7.31, 3.88], [5.21, 9.19, 3.35], [6.49, 7.08, 1.39], [7.45, 7.84, 6.07], [7.54, 1.85, 6.73], [9.17, 7.79, 2.84], [8.21, 4.7, 9.02], [3.03, 0.2, 4.25], [8.55, 3.64, 5.5], [7.16, 1.69, 9.1], [5.07, 5.34, 7.2], [9.15, 0.28, 6.29], [5.46, 4.98, 4.83], [2.56, 8.81, 6.45], [5.19, 0.72, 7.8], [3.86, 1.17, 7.36], [3.95, 7.64, 4.77], [1.8, 7.58, 6.73], [1.28, 6.55, 1.78], [4.33, 7.45, 8.84], [3.97, 6.1, 9.17], [1.48, 1.95, 3.45], [7.79, 9.17, 0.53], [7.34, 6.34, 3.73], [1.34, 2.37, 8.56], [0.23, 6.16, 7.99], [4.4, 4.54, 3.87], [0.04, 5.37, 6.8], [0.71, 1.69, 2.34], [7.37, 1.71, 4.28], [0.88, 5.57, 5.68], [6.61, 1.13, 1.91], [2.95, 0.22, 7.11], [8.82, 4.26, 6.75], [3.97, 3.62, 8.44], [1.84, 6.61, 5.68], [4.56, 7.82, 3.4], [7.71, 2.47, 7.98], [7.09, 2.08, 3.01], [4.06, 3.44, 5.97], [9.36, 3.95, 4.38], [1.65, 0.86, 4.42], [8.23, 3.78, 7.94], [4.97, 4.5, 6.07], [9.16, 5.79, 9.15], [7.59, 1.05, 0.68], [5.28, 7.73, 7.83], [3.59, 2.75, 7.24], [7.74, 2.48, 5.47], [4.12, 1.54, 2.38], [3.25, 2.68, 2.26], [5.23, 1.58, 1.47], [0.79, 4.73, 4.53], [0.09, 0.42, 2.06], [4.0, 3.01, 0.01], [5.78, 1.45, 8.82], [1.93, 4.6, 3.55], [7.85, 0.42, 6.71], [7.01, 9.0, 6.8], [6.54, 5.9, 4.84], [7.19, 4.85, 0.23], [8.95, 0.39, 0.84], [6.65, 6.7, 6.04], [7.48, 6.0, 1.04], [5.77, 9.04, 7.45], [8.47, 8.0, 5.12], [3.29, 3.5, 1.15], [3.8, 3.21, 4.5], [6.83, 6.01, 2.42], [3.17, 8.83, 5.11], [1.03, 7.32, 7.87], [6.9, 8.51, 1.51], [9.61, 7.04, 1.69], [9.45, 9.02, 5.31], [5.72, 6.58, 7.09], [2.5, 3.09, 3.51], [2.95, 6.5, 4.77], [4.29, 5.01, 8.31], [6.27, 9.4, 2.31], [4.05, 0.49, 3.3]], "H": [[1.01, 8.05, 8.67], [4.09, 9.51, 9.4], [9.52, 0.54, 9.62], [3.78, 7.76, 2.65], [1.0, 3.15, 9.24], [0.59, 2.45, 1.58], [7.14, 3.12, 2.7], [1.97, 1.68, 9.11], [0.09, 1.15, 6.37], [7.26, 0.65, 4.48], [6.28, 4.26, 0.28], [5.25, 7.02, 3.23], [4.69, 4.36, 2.84], [5.69, 9.34, 4.33], [1.88, 4.06, 7.33], [0.61, 4.5, 1.83], [1.61, 2.62, 6.41], [4.46, 2.38, 4.24], [1.62, 1.27, 5.42], [5.5, 6.94, 0.98], [9.18, 3.41, 3.47], [6.07, 5.25, 2.43], [2.18, 9.18, 1.17], [0.46, 1.82, 8.24], [4.73, 7.48, 5.5], [7.81, 8.75, 9.22]]}}, "density": {"method": "It's an input.", "g_per_cm3": 2.06}, "pressure": {"method": "The static pressure at that density, in r²SCAN+rVV10 by our DFT code.", "known_error": "It was within 1.5 GPa of VASP's in 19 films. It depends on the quench, and isn't a prediction of a deposited film's stress.", "gpa": 2.4}, "thermal_conductivity": {"method": "Calculated by the harmonic theory of Allen and Feldman, in r²SCAN+rVV10 without spin, by our plane-wave PAW DFT code. That relaxed the cell's atoms again at its volume, to 0.003 eV/Å, and found its force constants by perturbation theory, at 500 eV and the k-point (¼, ¼, ¼). They were interpolated to 4×4×4 wavevectors. The long-ranged forces of the Born charges are left out in this cell, where the filled and empty levels at that k-point, which may be a defect's, lie within 0.5 eV, and the levels there are smeared by 0.05 eV. A mode's diffusivity sums its couplings to the others by the heat flux, and we gave that sum's delta function a Gaussian's standard deviation of 2.6 meV, which is four spacings of the lower half of the modes. The modes have Bose–Einstein statistics, and the structure is frozen at every temperature. Anharmonicity, the long free paths of sound waves, any electrons' heat and a film's interfaces are left out.", "known_error": "It failed its check, and can read far too low. For 17 films of silicon nitride, silicon and carbon at room temperature, it gave a median 0.7 of the measured value, and 0.4 to 1.0 for eight in ten. It told them apart no better than one constant does. Hydrogenated silicon came out at a third of the measured value, and a bulk diamond-like carbon at under a tenth. Three carbon films read 0.8 to 1.5 at room temperature, and 0.4 to 0.9 at 100 K.", "cautions": ["Some of these results are doubtful; see the notes after them."], "at_300_k_w_per_m_k": 1.39, "along_x_y_and_z_at_300_k_w_per_m_k": [1.18, 1.47, 1.5], "by_temperature_w_per_m_k": {"100 K": 0.397, "150 K": 0.675, "200 K": 0.942, "250 K": 1.18, "300 K": 1.39, "400 K": 1.7, "500 K": 1.92, "600 K": 2.07}, "notes_on_the_results": {"cautions": ["In this cell, halving or doubling the Gaussian changes the value at 100 K by 14%."]}}, "notes_on_the_results": {"remarks": ["2 of the 6 melts ended with crystallites or stacked layers, and are left out."]}, "run_times": ["r²SCAN+rVV10 relaxation, perturbation theory and Allen–Feldman sums in our DFT code (118 atoms): 444 s on 16 vCPUs (AMD EPYC)."]}